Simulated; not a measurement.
{"title": "Br• breaking the Si–Si back bond of (*Si)₃SiBr, on Si(111), with one Br on each top Si atom", "sort": "a radical's attack on a back bond", "process": "chemical etching, by neutral molecules or atoms in a vacuum, with no ions, light or solvent", "equation": "(*Si)₃SiBr + Br(g) → (*Si)₂SiBr₂ + *Si•", "notation": "A star marks an atom that is bound to the rest of the solid, a dot a dangling bond, and (g) one molecule or atom in the gas.", "surface": "Si(111), with one Br on each top Si atom. It was made from the H-ended face, with Br in place of each H.", "molecules": ["Br, bromine atom"], "series": [{"series": "A radical breaks one of a surface atom's bonds (the surface: Si(111), with one Br on each top Si atom; the site: 1; the bond: to *Si (a back bond); the atom's end groups: Br; the atom's bonds to the solid: 3; the atom that the radical attacks: the reacting one)", "what_changes": "the etchant", "here": "Br"}, {"series": "A radical breaks one of a surface atom's bonds (the etchant: Br; the atom's end groups: Br; the atom's bonds to the solid: 3; the atom that the radical attacks: the reacting one; the kind of bond: one to the solid)", "what_changes": "the surface and its site, and where an atom has unlike bonds the one that breaks", "here": "Si(111), with one Br on each top Si atom; site 1; (*Si)₃SiBr; bond to *Si (a back bond)"}, {"series": "A radical breaks one of a surface atom's bonds (the etchant: Br; the surface: Si(111), with one Br on each top Si atom; the site: 1; the atom's end groups at first: Br; the atom that the radical attacks: the reacting one; the kind of bond: one to the solid; the earlier steps' gas: Br₂)", "what_changes": "the number of earlier steps on that atom", "here": "0, (*Si)₃SiBr, bond to *Si (a back bond)"}, {"series": "A radical breaks one of a surface atom's bonds (the etchant: X; the surface: Si(111), with one X on each top Si atom; the site: 1; the bond: to *Si (a back bond); the atom's end groups: X; the atom's bonds to the solid: 3; the atom that the radical attacks: the reacting one)", "what_changes": "the halogen X", "here": "Br"}], "method": {"slab": "The slab was cut from the bulk crystal, with 3 bilayers and an H-capped back. The lowest bilayer and its H are held. For this record DFT relaxed all but the 27 held atoms of the slab's 72 (Si₅₄H₉Br₉), in a periodic cell of 11.53 by 11.53 Å at 120° (1.15 nm²) that is 27.5 Å high.", "dft": "Plane-wave PAW DFT, with a cutoff of 510 eV (around which the plane waves fade out), a 2×2 mesh of k-points shifted from Γ by 0.5 and 0.5 of a step, Gaussian smearing of 0.01 eV and a dipole correction. Each gas is one molecule in a box, at the same cutoff. Structures were converged on r²SCAN+rVV10's own forces, to 0.03 eV/Å unless a doubt says otherwise, by our optimiser, in which a learned potential only chooses the next point. Each energy is then a single point with a search for lower electronic states, magnetic ones included. The values in HSE06-D3(BJ), rev-vdW-DF2 and RPBE are such single points on r²SCAN+rVV10's structures, and not those methods' own minima or saddles. RPBE has no dispersion term, so can put a state that dispersion binds, as it does a large adsorbed molecule, far too high.", "search": "Paths were searched with the potential PET-MAD (PET-MAD-S 1.6, learned from r²SCAN without spin), with D3(BJ) added. From 3 choices of reacting atoms it relaxed 105 poses with the bonds half made, tried to climb from 12 of them to saddles, and drove the bonds from 10 other starts, and found 6 paths, repeats included. 2 of the lowest paths were then tried in DFT. Each saddle has a negative curvature in DFT, and was followed down on both sides. A lower path, or another reaction altogether, may exist. Any barrier between the gas and the path's start wasn't searched for in DFT. Beside those counts, a second search from 31 new starts, with another learned potential, offered DFT one further path. Paths that begin after some other reaction were refused. That was so for 4 of the first search's tries, so another reaction may come first. The lowest product was also sought by a second search, from new starts. Products with no other broken bond were also sought from every side of the bond. In a further try DFT led the etchant to the bond along 5 open lines, which PET-MAD had helped to choose. On a line, one of the etchant's atoms was held near points 0.2 Å apart while the rest relaxed roughly, and was then let go. Saddles were sought freely from the humps of any line that ended as asked. Of 5 starts, 1 gave the step's new bonds with no other change, and 2 took the etchant to another atom or bond. ", "clusters": "A value “on a cluster” is the slab's in HSE06-D3(BJ), plus the named method's less HSE06-D3(BJ)'s on H15Br2Si7, which is cut from each structure around the reacting atoms, with H on its 15 cut bonds. A gas is its own cluster. Those runs are the DFT code's, all-electron and scalar-relativistic, with the functionals in x2c-TZVPPall with added diffuse functions, and with no counterpoise correction. CCSD(T) is on restricted Hartree–Fock orbitals, with a frozen core and frozen natural orbitals, in x2c-TZVPPall, and MP2 adds the step to x2c-QZVPPall with diffuse functions, without extrapolating. Whatever the cluster leaves out, such as most of a molecule's binding by dispersion, stays the hybrid's. As a test of the cut, the change from r²SCAN+rVV10 to HSE06-D3(BJ) in the barrier differs by 0.17 eV between cluster and slab, or 9% of that value.", "zero_point_terms": "They are harmonic, from the vibrations of 9 atoms at and around the reacting bonds, with all the others held.", "warnings": "The optimiser's points go through the program's interface for dynamics, which can warn of a trajectory's energy whenever the search jumps to an unrelated structure. A real change of electronic state at a given structure shows against its single point, and is then listed as a doubt."}, "known_errors": ["For five abstractions of H from silanes and germane by H or Br atoms in the gas, whose measured activation energies are 0.03 to 0.22 eV, r²SCAN+rVV10 and HSE06-D3(BJ) gave no barrier, and CCSD(T) on r²SCAN+rVV10's paths was 67% too low, so all missed our mark. The highest step of one atom's removal didn't predict the measured activation energies of eight whole etches of Si and SiO₂, and missed our mark. Three of those, all by halogens or their atoms, had a stage for which no path to a stable product was found, and the other five were off by 0.8 eV on average (about 80%).", "In a random 44 steps with a whole barrier, a harder search from another seed moved that by a mean 0.04 eV (3%), and lowered no highest saddle by over 0.05 eV, but in two it found only a barrier 0.3 or 0.5 eV (5 or 48%) higher. Of eight with a partial or stray path, it lowered one by 1.05 eV (75% of those barriers' mean). Of 11 with no barrier, it gave a saddle in one. ", "Energies are electronic ones, extrapolated to no smearing, with no zero-point, thermal or entropy terms and no spin–orbit coupling. They hold for this slab and coverage, and the slab's size wasn't varied for this case.", "A radical's barrier depends on the side from which it comes, and even a harder search can miss the best side. "], "doubts": ["Semilocal DFT spreads an unpaired electron too widely, which usually lowers a radical's barriers, and can remove them.", "Spin–orbit coupling is left out. It lowers a free halogen atom more than a bound one, so energies from the gas are too low, slightly for Cl and most for I.", "Some of these results are doubtful; see the notes after them."], "reacting_bonds": {"mechanism_searched": "The radical binds to the reacting Si atom, and the bond parts. An attack on the bond's other atom is another step.", "site_and_mechanism": "directly", "bonds_to_form": ["Si46–Br73"], "bonds_to_break": ["Si46–Si43"]}, "outcome": "One saddle was found on the path. At the path's end one of the surface's Br atoms bridges the two Si that have parted. ", "values": [{"quantity": "barrier", "definition": "The energy of the saddle less that of the path's start.", "eV": {"r²SCAN+rVV10": 1.91, "CCSD(T) on a cluster": 1.98, "HSE06-D3(BJ)": 1.78, "rev-vdW-DF2": 1.79, "RPBE": 2.46, "ωB97M-V on a cluster": 1.97}, "agreement": "The slab's 3 methods with dispersion span 0.13 eV, or 7% of r²SCAN+rVV10's value.", "zero_point_term_to_add_eV": {"r²SCAN+rVV10": -0.02}}, {"quantity": "saddle's energy from the gas", "definition": "The energy of the saddle less that of the reactants apart. It's negative where the saddle lies below the gas's level.", "eV": {"r²SCAN+rVV10": 1.51, "CCSD(T) on a cluster": 1.7, "HSE06-D3(BJ)": 1.45, "rev-vdW-DF2": 1.28, "RPBE": 2.28, "ωB97M-V on a cluster": 1.68}, "agreement": "The slab's 3 methods with dispersion agree on the sign, and span 0.23 eV, or 15% of r²SCAN+rVV10's value. RPBE, without dispersion, has the same sign as r²SCAN+rVV10.", "zero_point_term_to_add_eV": {"r²SCAN+rVV10": -0.01}}, {"quantity": "reverse barrier", "definition": "The energy of the saddle less that of the path's end.", "eV": {"r²SCAN+rVV10": 0.09, "CCSD(T) on a cluster": 0.14, "HSE06-D3(BJ)": 0.11, "rev-vdW-DF2": -0.05, "RPBE": 0.02, "ωB97M-V on a cluster": 0.16}, "agreement": "The slab's 3 methods with dispersion disagree on the sign, and span 0.16 eV.", "zero_point_term_to_add_eV": {"r²SCAN+rVV10": -0.02}}, {"quantity": "largest rise", "definition": "Each method's own largest rise from one state to a later one, between the reactants and the products, among the states that it calculated. In r²SCAN+rVV10 it's from the path's start to the saddle.", "eV": {"r²SCAN+rVV10": 1.91, "CCSD(T) on a cluster": 1.98, "HSE06-D3(BJ)": 1.78, "rev-vdW-DF2": 1.84, "RPBE": 2.46, "ωB97M-V on a cluster": 1.97}, "agreement": "The slab's 3 methods with dispersion span 0.13 eV, or 7% of r²SCAN+rVV10's value.", "zero_point_term_to_add_eV": {"r²SCAN+rVV10": -0.02}}, {"quantity": "adsorption energy", "definition": "The energy of the path's start less that of the reactants apart. It's negative where the gas binds, before it reacts. Only places near the reacting sites were searched.", "eV": {"r²SCAN+rVV10": -0.4, "CCSD(T) on a cluster": -0.28, "HSE06-D3(BJ)": -0.33, "rev-vdW-DF2": -0.51, "RPBE": -0.17, "ωB97M-V on a cluster": -0.29}, "agreement": "The slab's 3 methods with dispersion agree on the sign, and span 0.18 eV, or 45% of r²SCAN+rVV10's value. RPBE, without dispersion, has the same sign as r²SCAN+rVV10.", "zero_point_term_to_add_eV": {"r²SCAN+rVV10": 0.01}}, {"quantity": "reaction energy", "definition": "The energy of the path's end less that of the reactants apart. It's negative where the step releases energy. The product is the minimum in which this path ends, and may not be the lowest.", "eV": {"r²SCAN+rVV10": 1.42, "CCSD(T) on a cluster": 1.56, "HSE06-D3(BJ)": 1.34, "rev-vdW-DF2": 1.33, "RPBE": 2.26, "ωB97M-V on a cluster": 1.52}, "agreement": "The slab's 3 methods with dispersion agree on the sign, and span 0.09 eV, or 6% of r²SCAN+rVV10's value. RPBE, without dispersion, has the same sign as r²SCAN+rVV10.", "zero_point_term_to_add_eV": {"r²SCAN+rVV10": 0.01}}], "notes": ["Where two minima follow each other on the path, the saddle between them wasn't located. They can differ in conformation or in bonding.", "No saddle was located between the path's start and intermediate 1. But a chain of 22 DFT points joins them, in steps of at most 0.45 Å for an atom and 0.15 Å for a bond, and in r²SCAN+rVV10 its top lies at +1.32 eV, against +1.51 eV for the saddle.", "A separate search over sites and conformers found no product of this equation alone that lies more than 0.05 eV below this path's."], "states": {"about": "All of these are r²SCAN+rVV10's, unless a key names another method. An atom's number is its place in the cell, and a bonded neighbour is any atom within about 1.3 times the sum of the covalent radii, which at a saddle can be a mere contact. Energies count from the surface before the step, with any arriving gas far away. An imaginary wavenumber is from DFT's curvature along a direction that the optimiser's model gave, so its size is a lower limit. Bader's charges are left out where their basins were doubtful, and on a slab with covalent bonds between like atoms, where their signs can mislead. Löwdin's are on another scale, and are too positive by the electrons that their orbitals miss, as their mean shows. Atoms' moments are Hirshfeld's. A slab's gap and edges are those of the whole thin slab at its k-points, surface states and underside included, so they aren't the material's own. Those points omit Γ, so they can overstate even the slab's gap, and serve only to compare states. The dipole is the whole cell's, and is positive where its positive end is on top.", "in_order": [{"state": "the surface before the step", "is": "a minimum", "lengths_Å": {"Si46–Si43": 2.35}, "bonded_neighbours_Å": {"Si43": "Si47 2.35, Si52 2.35, Si46 2.35, Si28 2.36", "Si46": "Br64 2.23, Si45 2.35, Si37 2.35, Si43 2.35"}, "loewdin_charges_e": {"Si43": -0.02, "Si46": 0.31, "mean of all atoms": 0.04}, "gap_eV": {"r²SCAN+rVV10": 1.27, "HSE06-D3(BJ)": 1.71}, "band_edges_from_the_vacuum_eV": {"r²SCAN+rVV10": {"highest_filled": -5.68, "lowest_empty": -4.41}, "HSE06-D3(BJ)": {"highest_filled": -5.99, "lowest_empty": -4.28}}, "dipole_e_Å": -0.49}, {"state": "the arriving gas", "is": "an atom of Br", "bonded_neighbours_Å": {"Br73": "none"}, "loewdin_charges_e": {"Br73": 0.01, "mean of all atoms": 0.01}, "moments_muB": {"molecule": 1.0, "Br73": 1.0}}, {"state": "the path's start", "is": "a minimum", "energy_eV": -0.4, "lengths_Å": {"Si46–Br73": 5.51, "Si46–Si43": 2.35}, "bonded_neighbours_Å": {"Si43": "Si46 2.35, Si52 2.35, Si47 2.35, Si28 2.35", "Si46": "Br64 2.22, Si45 2.35, Si37 2.35, Si43 2.35", "Br73": "none"}, "loewdin_charges_e": {"Si43": -0.02, "Si46": 0.31, "Br73": -0.2, "mean of all atoms": 0.04}, "moments_muB": {"cell": 1.0, "Br73": 0.7, "Br66": 0.14}, "gap_eV": {"r²SCAN+rVV10": 0.16, "HSE06-D3(BJ)": 0.62}, "dipole_e_Å": -0.85}, {"state": "intermediate 1", "is": "a minimum", "energy_eV": 1.27, "lengths_Å": {"Si46–Br73": 2.43, "Si46–Si43": 2.4}}, {"state": "the saddle", "is": "a saddle", "energy_eV": 1.51, "lengths_Å": {"Si46–Br73": 2.29, "Si46–Si43": 2.68}, "angles_deg": {"Si43–Si46–Br73": 156}, "imaginary_wavenumber_per_cm": 392, "bonded_neighbours_Å": {"Si43": "Si47 2.35, Si52 2.36, Si28 2.37, Si46 2.68", "Si46": "Br64 2.24, Br73 2.29, Si45 2.36, Si37 2.38, Si43 2.68", "Br73": "Si46 2.29"}, "loewdin_charges_e": {"Si43": 0.0, "Si46": 0.41, "Br73": -0.18, "mean of all atoms": 0.04}, "moments_muB": {"cell": 1.0, "Si43": 0.23, "Br64": 0.11}, "gap_eV": {"r²SCAN+rVV10": 0.06, "HSE06-D3(BJ)": 0.42}, "dipole_e_Å": -0.47}, {"state": "the path's end", "is": "a minimum", "energy_eV": 1.42, "lengths_Å": {"Si46–Br73": 2.25, "Si46–Si43": 3.2}, "bonded_neighbours_Å": {"Si43": "Si47 2.34, Si52 2.34, Si28 2.36, Br64 2.69", "Si46": "Br64 2.21, Br73 2.25, Si37 2.35, Si45 2.35", "Br73": "Si46 2.25"}, "loewdin_charges_e": {"Si43": -0.02, "Si46": 0.47, "Br73": -0.15, "mean of all atoms": 0.05}, "moments_muB": {"cell": -1.0, "Si43": -0.39, "Br64": -0.14}, "gap_eV": {"r²SCAN+rVV10": 0.74, "HSE06-D3(BJ)": 1.07}, "dipole_e_Å": -0.44, "other_bonds_since_the_reactants": "Si43–Br64 formed"}]}, "structures": {"about": "Positions in Å of the reacting groups and the atoms that hold them, with the vacuum along +z. The minima and saddles are r²SCAN+rVV10's. The slab is periodic in its plane, so two bonded atoms may be printed a cell apart.", "the path's start": "Si28 1.92 5.55 11.42; Si37 5.77 5.55 13.77; Si43 1.92 5.55 13.77; Si45 3.84 2.23 13.77; Si46 3.84 4.44 14.54; Si47 1.93 7.77 14.55; Si52 0.00 4.44 14.54; Br64 3.87 4.38 16.76; Br73 5.78 2.48 19.30", "the saddle": "Si28 1.93 5.55 11.44; Si37 5.76 5.56 13.80; Si43 1.97 5.53 13.82; Si45 3.85 2.20 13.82; Si46 4.08 4.28 14.90; Si47 1.95 7.77 14.52; Si52 0.00 4.41 14.50; Br64 2.78 4.98 16.59; Br73 5.43 3.53 16.59", "the path's end": "Si28 1.91 5.55 11.42; Si37 5.80 5.53 13.85; Si43 1.90 5.56 13.78; Si45 3.88 2.20 13.85; Si46 4.42 4.10 15.12; Si47 1.93 7.78 14.50; Si52 -0.01 4.43 14.50; Br64 2.79 5.05 16.27; Br73 5.30 3.60 17.13"}, "notes_on_the_results": {"doubts": ["Another proposed path, which might be lower, came to nothing in DFT. The path has a hump, at which no saddle was found.", "In intermediate 1 the total moment doesn't fit the number of electrons, since levels are partly filled over the k-points. That is no true spin state of one reacting site."]}, "run_times": ["r²SCAN+rVV10 relaxation, with the learned potential PET-MAD choosing the steps, 9 runs (72 to 73 atoms): 26 to 1,877 s each on 16 vCPUs (AMD EPYC, Intel Xeon).", "r²SCAN+rVV10 single point, with a search for lower electronic states, 19 runs (72 to 73 atoms): 44 to 344 s each on 16 vCPUs (AMD EPYC, Intel Xeon).", "search for the step's paths with the learned potential PET-MAD and D3(BJ) (73 atoms): 1,191 s on 16 vCPUs (AMD EPYC).", "starts for a second search with the learned potential PET-MAD and D3(BJ) (73 atoms): 158 s on 8 vCPUs (AMD EPYC).", "searches for saddles and their ends with a learned potential, and not DFT (73 atoms): 18 s on one shared H100.", "single points on a second search's paths with the learned potential PET-MAD and D3(BJ) (73 atoms): 24 s on 4 vCPUs (AMD EPYC).", "r²SCAN+rVV10 relaxation of a molecule in the DFT code, with the learned potential PET-MAD choosing the steps (1 atoms): 67 s on 8 vCPUs (AMD EPYC).", "r²SCAN+rVV10 single point of a molecule in the DFT code, with a search for lower electronic states (1 atoms): 63 s on 8 vCPUs (AMD EPYC).", "r²SCAN+rVV10 search for saddles and their ends in the DFT code, with the learned potential PET-MAD choosing the steps, 2 runs (73 atoms): 9,638 to 19,289 s each on 16 vCPUs (Intel Xeon).", "search for the lowest product with the learned potential PET-MAD and D3(BJ) (73 atoms): 81 s on 16 vCPUs (Intel Xeon).", "first guesses at the step's saddles with the learned potential PET-MAD and D3(BJ) (73 atoms): 125 s on 16 vCPUs (Intel Xeon).", "relaxations with a learned potential, and not DFT (73 atoms): 12 s on one shared H100.", "checks of the proposed structures with the learned potential PET-MAD and D3(BJ) (73 atoms): 13 s on 8 vCPUs (AMD EPYC).", "rev-vdW-DF2 single point, with a search for lower electronic states, 2 runs (72 to 73 atoms): 43 to 165 s each on 16 vCPUs (AMD EPYC, Intel Xeon).", "RPBE single point, with a search for lower electronic states, 2 runs (72 to 73 atoms): 25 to 159 s each on 16 vCPUs (AMD EPYC, Intel Xeon).", "HSE06-D3(BJ) single point, with a search for lower electronic states (73 atoms): 196 s on 16 vCPUs (AMD EPYC).", "rev-vdW-DF2 single point of a molecule in the DFT code, with a search for lower electronic states (1 atoms): 55 s on 8 vCPUs (AMD EPYC).", "RPBE single point of a molecule in the DFT code, with a search for lower electronic states (1 atoms): 26 s on 8 vCPUs (AMD EPYC).", "HSE06-D3(BJ) single point of a molecule in the DFT code, with a search for lower electronic states (1 atoms): 24 s on 8 vCPUs (AMD EPYC).", "HSE06-D3(BJ) single point, with a search for lower electronic states (72 atoms): 13 s on one H200.", "rev-vdW-DF2 single points on 4 structures in the DFT code, with a search for lower electronic states (73 atoms): 447 s on 16 vCPUs (AMD EPYC).", "RPBE single points on 4 structures in the DFT code, with a search for lower electronic states (73 atoms): 581 s on 16 vCPUs (AMD EPYC).", "HSE06-D3(BJ) single points on 4 structures in the DFT code, with a search for lower electronic states (73 atoms): 4,266 s on 16 vCPUs (Intel Xeon).", "r²SCAN+rVV10 force constants by finite differences in the DFT code, 9 runs (72 to 73 atoms): 239 to 2,164 s each on 16 vCPUs (AMD EPYC, Intel Xeon).", "r²SCAN+rVV10 force constants by finite differences in the DFT code (1 atoms): 67 s on 8 vCPUs (AMD EPYC).", "search for open lines to the bond with the learned potential PET-MAD and D3(BJ) (73 atoms): 115 s on 16 vCPUs (AMD EPYC).", "r²SCAN+rVV10 search for a direct attack in the DFT code, with the learned potential PET-MAD choosing the steps, 5 runs (73 atoms): 1,411 to 4,960 s each on 16 vCPUs (AMD EPYC, Intel Xeon).", "search for an intact product with the learned potential PET-MAD and D3(BJ) (73 atoms): 284 s on 16 vCPUs (AMD EPYC).", "r²SCAN+rVV10 search for a saddle and its ends in the DFT code, with the learned potential PET-MAD choosing the steps (73 atoms): 1,233 s on 16 vCPUs (Intel Xeon).", "r²SCAN+rVV10 chain of points between two minima in the DFT code, with the learned potential PET-MAD choosing the steps (73 atoms): 820 s on 16 vCPUs (Intel Xeon).", "rev-vdW-DF2 single points on 3 structures in the DFT code, with a search for lower electronic states (73 atoms): 459 s on 16 vCPUs (Intel Xeon).", "RPBE single points on 3 structures in the DFT code, with a search for lower electronic states (73 atoms): 461 s on 16 vCPUs (Intel Xeon).", "HSE06-D3(BJ) single points on 3 structures in the DFT code, with a search for lower electronic states (73 atoms): 62 s on one H100.", "single points of a molecule or a capped cluster in HSE06-D3(BJ), ωB97M-V, r²SCAN+rVV10, in a triple-zeta basis, in the DFT code, 5 runs (1 to 24 atoms): 3 to 206 s each on 8 vCPUs (AMD EPYC).", "CCSD(T) of a molecule or a capped cluster in a triple-zeta basis, with MP2 in a quadruple-zeta one, in the DFT code (23 atoms): 182 s on 16 vCPUs (AMD EPYC).", "CCSD(T) of a molecule or a capped cluster in a triple-zeta basis, with MP2 in a quadruple-zeta one, in the DFT code (1 atoms): 4 s on 8 vCPUs (AMD EPYC).", "CCSD(T) of a molecule or a capped cluster in a triple-zeta basis, with MP2 in a quadruple-zeta one, in the DFT code, 3 runs (24 atoms): 846 to 2,669 s each on 32 vCPUs (AMD EPYC, Intel Xeon)."]}